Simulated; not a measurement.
{"formula": "FeRh", "space_group": "Pm-3m", "property": "magnetocrystalline anisotropy and orbital moments", "method": {"name": "r²SCAN with spin–orbit coupling, by second variation with a local stand-in for r²SCAN's exchange–correlation kernel in the spins' response", "program": "dft", "known_error": "On 20 ferromagnetic metals in our tests, given their measured structures and orders, it had the measured easy direction for 15 and the anisotropy constant within a factor of two for 10, but another order can reverse its sign."}, "notes": ["These values belong to the calculated collinear order, which may well not be the real one, and another order would have others.", "The finest k-mesh has 18,522 points, with 43 empty bands and a smearing of 0.1 eV.", "By its cubic symmetry the crystal has no anisotropy of second order.", "The remaining notes are on the crystal's structure and ground state.", "r²SCAN can give a metal moments that are too large, or that the real one lacks, and can choose the wrong order."], "caution": "Some of these results are doubtful; see the notes after them.", "structure": {"cell": {"a": 2.992}, "sites": [["Fe", "1a", 0, 0, 0], ["Rh", "1b", 0.5, 0.5, 0.5]], "relaxed_in": "r²SCAN", "starting_structure": "a calculated one from the Alexandria database"}, "values": {"anisotropy_constant_MJ_per_m3": null}, "ground_state": {"method": "r²SCAN", "program": "dft", "energy_above_hull_meV_per_atom": 0, "magnetic_order": "ferromagnetic"}, "notes_on_the_results": {"notes": ["The cell in which it was calculated lacks the crystal's cubic symmetry, so the constant below is only that cell's error, and isn't given as a value.", "Spin–orbit coupling is added to the collinear state by second variation. In r²SCAN the spin moments within atomic spheres are Fe 3.46, Rh 1.13 μB. The net spin moment gives μ₀M = 1.95 T. The magnetic atoms are taken to be those of Fe.", "The easy axis comes out as c. Spins at right angles to it, along a, cost 0.0000 meV per magnetic atom more, so K = 0.0002 MJ/m³, to within about 0.0189 from the k-points and their smearing. K is too near its error, so which direction is easier isn't settled.", "In meV per magnetic atom, the energy along a less that along c is made of +0.0000 from spin–orbit coupling in second variation and +0.0001 from the dipolar fields of every atom's moment (without a sample's shape). Half the change in each element's spin–orbit energy is Fe +0.0007, Rh −0.0007. That splits what two elements cause together equally between them, and would add up to the first part if second order were exact.", "Orbital moments within atomic spheres, in second variation, with the spins along c and then along a, and positive where parallel to the atom's spin: Fe 0.061 and 0.061; Rh 0.053 and 0.053 μB.", "The anisotropy field 2|K|/M would be 0.0003 T and the hardness 0.01, but no field, magnetic hardness or energy product is given as a value, since K's sign isn't settled.", "The elements' parts nearly cancel, so second variation may be far off a self-consistent result.", "The remaining notes are on the crystal's structure and ground state.", "The crystal's relaxation began in space group Cmmm with 4 atoms in the primitive cell, and ended within 0.03 Å of the higher symmetry of space group Pm-3m.", "The ground state leaves out spin–orbit coupling, which is strong on Rh, and can change or remove the moments, and with them the order and any gap."]}, "run_times": {"this_property": ["r²SCAN single point with force-theorem magnetic anisotropy, 2 runs (4 atoms, 686 k-points, spin-polarised): 38 s and 1.8 min (5,488-point k-mesh for the non-self-consistent bands) on 4 vCPUs (Intel Xeon).", "r²SCAN single point with force-theorem magnetic anisotropy (4 atoms, 686 k-points, 18,522-point k-mesh for the non-self-consistent bands, spin-polarised): 75 s on 16 vCPUs (Intel Xeon).", "pymatgen, Ewald sums of magnetic dipoles: 1 s on 4 vCPUs (Intel Xeon).", "Together these used 30 vCPU-minutes."]}}